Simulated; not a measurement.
{"material": "monolayer ZrS₂ on Ga(010)", "family": "contacts to monolayer semiconductors", "design": {"channel": "ZrS2", "contact": "Ga", "face": null}, "system": "monolayer ZrS₂ on Ga(010)", "channel": "ZrS₂", "contact": "Ga", "contact_structure": "α-gallium", "contact_face": "(010)", "method": "One unstrained sheet on a slab of the contact, relaxed in r²SCAN+rVV10 by our DFT code, with 0.1 eV of Gaussian smearing, from a structure that the learned potential PET-MAD had chosen and relaxed. The free sheet's HSE06 band edges, with spin–orbit shifts from r²SCAN in VASP, are placed by the electrostatic potential at the sheet's innermost atoms. The values are the cells' weighted mean.", "check_against_measurements": {"summary": "Against published spectra of 18 monolayers on clean conductors (such as those of Bruix et al.), hole barriers were 0.20 eV off (root mean square, and 0.64 at worst), and the change from one channel to another 0.13 eV off, while three monolayer transistors' electron barriers (Xing et al. and Liu et al.) were 0.16 to 0.63 eV under the calculated ones. The change from one contact to another is much less sure: in those spectra it was 0.23 eV off, no better than predicting no change (0.20), and in devices, mostly of thicker flakes that were calculated as one sheet, it was 0.34 eV off against 0.42, a gain that rests on one laboratory's series, with only 5 of 14 large calculated changes measured at half their size or more. One more measured contact gave no result, as its relaxation didn't settle. A later comparison, with one spectrum each of MoSSe, WSSe, PtTe₂, phosphorene, arsenene and PbI₂ (such as that of Sakano et al.), was worse: their hole barriers were 0.38 eV off (0.73 for phosphorene), and a change of channel 0.41 eV, against 0.73 for predicting none. Beyond those, only the dichalcogenides of Mo and W, PtSe₂, InSe and GaSe were compared. The other properties, the metallic compounds and most of the other contacts weren't.", "properties": {"electron barrier": {"bar": "missed, with an error of 0.23 eV in a change of contact in spectra, against 0.20 for predicting no change, though it met the bar in devices and, over all the spectra, for a change of channel", "least_change_taken_as_resolved": "0.45 eV"}, "hole barrier": {"bar": "missed, with an error of 0.23 eV in a change of contact in spectra, against 0.20 for predicting no change, though it met the bar in devices and, over all the spectra, for a change of channel", "least_change_taken_as_resolved": "0.45 eV"}}, "failed": {"a barrier's change between two contacts, against spectra": "an error in a change of 0.23 eV, against a bar of 0.40 and 0.20 for predicting no change, though it beat that against devices"}}, "limits": "This is an ideal, clean and static contact to an undoped sheet, unlike a metal that is evaporated straight onto one. The free sheet's edges are moved rigidly, which leaves out the contact's screening of the gap and the mixing of their states. Barriers read from transistors can be far lower. Only pure Fe, Co and Ni have spin, and no charge density wave is looked for, though a contact's free top layer can relax into one. The sheet can shift one thin slab's work function by up to about 0.3 eV.", "caution": "Some of these results are doubtful; see the notes after them.", "definitions": "The electron barrier is the sheet's conduction edge less the Fermi level, and the hole barrier the Fermi level less its valence edge. The spacing is between the two facing planes of atoms. The work of separation parts the two without letting either relax.", "free_sheet": {"structure": "1T", "lattice_A": [3.678, 3.678], "ionisation_energy_eV": 7.059, "electron_affinity_eV": 5.073}, "values": {"electron_barrier_eV": 0.375, "hole_barrier_eV": 1.611, "work_function_of_slab_underside_eV": 4.842, "vacuum_level_change_on_adding_sheet_eV": 0.403, "rigid_work_of_separation_J_per_m2": 0.813, "spacing_between_outer_planes_A": 2.34}, "cells": [{"contact_thickness": "6 planes", "contact_strains": [0.008, -0.0322], "area_A2": 58.58, "weight": 0.5, "values": {"electron_barrier_eV": 0.367, "hole_barrier_eV": 1.619, "work_function_of_slab_underside_eV": 4.803, "vacuum_level_change_on_adding_sheet_eV": 0.438, "rigid_work_of_separation_J_per_m2": 0.812, "spacing_between_outer_planes_A": 2.346}, "largest_force_eV_per_A": 0.027, "structure_from_learned_potential": {"cell_A": [[-0.0, 6.371, 0.0], [-9.195, -3.185, 0.0], [0.0, 0.0, 28.679]], "symbols": ["Zr", "S", "S", "Zr", "S", "S", "Zr", "S", "S", "Zr", "S", "S", "Zr", "S", "S", "Ga", "Ga", "Ga", "Ga", "Ga", "Ga", "Ga", "Ga", "Ga", "Ga", "Ga", "Ga", "Ga", "Ga", "Ga", "Ga", "Ga", "Ga", "Ga", "Ga", "Ga", "Ga", "Ga", "Ga", "Ga", "Ga", "Ga", "Ga", "Ga", "Ga", "Ga", "Ga", "Ga", "Ga", "Ga", "Ga"], "positions_A": [[-13.763, 2.35, 20.246], [-13.807, 4.512, 21.637], [-11.965, 3.443, 18.71], [-10.087, 2.39, 20.264], [-10.101, 4.515, 21.675], [-8.319, 3.458, 18.698], [-11.962, 5.562, 20.256], [-11.933, 7.687, 21.679], [-10.062, 6.64, 18.734], [-6.412, 2.402, 20.165], [-6.422, 4.487, 21.646], [-4.525, 3.465, 18.686], [-8.264, 5.55, 20.239], [-8.229, 7.705, 21.634], [-6.421, 6.607, 18.693], [-3.257, 3.201, 16.366], [0.032, -0.036, 16.246], [-6.113, -0.053, 16.319], [-0.676, 3.751, 16.31], [-6.609, 3.734, 16.297], [-3.55, 0.57, 16.362], [-4.592, -1.565, 14.855], [-1.565, 1.607, 14.926], [-7.654, 1.55, 14.915], [-2.102, 5.359, 14.876], [-8.23, -1.028, 14.916], [-5.155, 2.143, 14.863], [-1.533, 4.778, 12.505], [-7.663, -1.593, 12.505], [-4.598, 1.593, 12.505], [-8.184, 2.135, 12.505], [-5.119, -1.051, 12.505], [-2.054, 2.135, 12.505], [-3.065, 0.0, 11.019], [0.0, 3.185, 11.019], [-6.13, 3.185, 11.019], [-0.522, 0.542, 11.019], [-6.652, 0.542, 11.019], [-3.587, 3.727, 11.019], [-9.195, -3.185, 8.598], [-6.13, 0.0, 8.598], [-3.065, 3.185, 8.598], [-6.652, 3.727, 8.598], [-3.587, 0.542, 8.598], [-0.522, 3.727, 8.598], [-1.533, 1.593, 7.0], [-7.663, 1.593, 7.0], [-4.598, -1.593, 7.0], [-8.184, -1.051, 7.0], [-5.119, 2.135, 7.0], [-2.054, 5.32, 7.0]]}, "structure_after_dft": {"cell_A": [[-0.0, 6.371, 0.0], [-9.195, -3.185, 0.0], [0.0, 0.0, 28.679]], "symbols": ["Zr", "S", "S", "Zr", "S", "S", "Zr", "S", "S", "Zr", "S", "S", "Zr", "S", "S", "Ga", "Ga", "Ga", "Ga", "Ga", "Ga", "Ga", "Ga", "Ga", "Ga", "Ga", "Ga", "Ga", "Ga", "Ga", "Ga", "Ga", "Ga", "Ga", "Ga", "Ga", "Ga", "Ga", "Ga", "Ga", "Ga", "Ga", "Ga", "Ga", "Ga", "Ga", "Ga", "Ga", "Ga", "Ga", "Ga"], "positions_A": [[-13.782, 2.344, 20.206], [-13.81, 4.507, 21.594], [-11.978, 3.44, 18.654], [-10.11, 2.373, 20.23], [-10.114, 4.5, 21.627], [-8.322, 3.455, 18.66], [-11.957, 5.548, 20.211], [-11.944, 7.672, 21.634], [-10.061, 6.634, 18.688], [-6.399, 2.388, 20.111], [-6.429, 4.467, 21.617], [-4.523, 3.47, 18.627], [-8.247, 5.55, 20.221], [-8.242, 7.707, 21.588], [-6.43, 6.584, 18.652], [-3.225, 3.176, 16.392], [0.058, -0.034, 16.275], [-6.096, -0.088, 16.288], [-0.649, 3.737, 16.291], [-6.596, 3.726, 16.276], [-3.556, 0.546, 16.336], [-4.566, -1.64, 14.843], [-1.554, 1.58, 14.935], [-7.643, 1.525, 14.929], [-2.096, 5.347, 14.9], [-8.229, -1.04, 14.92], [-5.144, 2.12, 14.878], [-1.533, 4.778, 12.512], [-7.663, -1.593, 12.512], [-4.598, 1.593, 12.512], [-8.184, 2.135, 12.512], [-5.119, -1.051, 12.512], [-2.054, 2.135, 12.512], [-3.065, 0.0, 11.049], [0.0, 3.185, 11.049], [-6.13, 3.185, 11.049], [-0.522, 0.542, 11.049], [-6.652, 0.542, 11.049], [-3.587, 3.727, 11.049], [-9.195, -3.185, 8.636], [-6.13, 0.0, 8.636], [-3.065, 3.185, 8.636], [-6.652, 3.727, 8.636], [-3.587, 0.542, 8.636], [-0.522, 3.727, 8.636], [-1.533, 1.593, 7.035], [-7.663, 1.593, 7.035], [-4.598, -1.593, 7.035], [-8.184, -1.051, 7.035], [-5.119, 2.135, 7.035], [-2.054, 5.32, 7.035]]}}, {"contact_thickness": "8 planes", "contact_strains": [0.008, -0.0322], "area_A2": 58.58, "weight": 0.5, "values": {"electron_barrier_eV": 0.383, "hole_barrier_eV": 1.603, "work_function_of_slab_underside_eV": 4.88, "vacuum_level_change_on_adding_sheet_eV": 0.368, "rigid_work_of_separation_J_per_m2": 0.814, "spacing_between_outer_planes_A": 2.333}, "largest_force_eV_per_A": 0.022, "structure_from_learned_potential": {"cell_A": [[-0.0, 6.371, 0.0], [-9.195, -3.185, 0.0], [0.0, 0.0, 32.482]], "symbols": ["Zr", "S", "S", "Zr", "S", "S", "Zr", "S", "S", "Zr", "S", "S", "Zr", "S", "S", "Ga", "Ga", "Ga", "Ga", "Ga", "Ga", "Ga", "Ga", "Ga", "Ga", "Ga", "Ga", "Ga", "Ga", "Ga", "Ga", "Ga", "Ga", "Ga", "Ga", "Ga", "Ga", "Ga", "Ga", "Ga", "Ga", "Ga", "Ga", "Ga", "Ga", "Ga", "Ga", "Ga", "Ga", "Ga", "Ga", "Ga", "Ga", "Ga", "Ga", "Ga", "Ga", "Ga", "Ga", "Ga", "Ga", "Ga", "Ga"], "positions_A": [[-13.782, 2.343, 24.046], [-13.826, 4.506, 25.437], [-11.983, 3.436, 22.512], [-10.106, 2.383, 24.07], [-10.121, 4.511, 25.477], [-8.342, 3.45, 22.5], [-11.982, 5.557, 24.056], [-11.954, 7.679, 25.482], [-10.079, 6.636, 22.536], [-6.43, 2.395, 23.965], [-6.441, 4.48, 25.447], [-4.544, 3.46, 22.485], [-8.284, 5.543, 24.041], [-8.246, 7.698, 25.436], [-6.44, 6.6, 22.494], [-3.249, 3.187, 20.167], [0.041, -0.043, 20.05], [-6.115, -0.062, 20.125], [-0.672, 3.747, 20.114], [-6.602, 3.726, 20.112], [-3.554, 0.562, 20.165], [-4.589, -1.574, 18.668], [-1.558, 1.599, 18.738], [-7.648, 1.547, 18.723], [-2.1, 5.351, 18.692], [-8.225, -1.034, 18.729], [-5.154, 2.135, 18.678], [-1.533, 4.778, 16.326], [-7.663, -1.593, 16.326], [-4.598, 1.593, 16.326], [-8.184, 2.135, 16.326], [-5.119, -1.051, 16.326], [-2.054, 2.135, 16.326], [-3.065, 0.0, 14.873], [0.0, 3.185, 14.873], [-6.13, 3.185, 14.873], [-0.522, 0.542, 14.873], [-6.652, 0.542, 14.873], [-3.587, 3.727, 14.873], [-9.195, -3.185, 12.498], [-6.13, 0.0, 12.498], [-3.065, 3.185, 12.498], [-6.652, 3.727, 12.498], [-3.587, 0.542, 12.498], [-0.522, 3.727, 12.498], [-1.533, 1.593, 11.016], [-7.663, 1.593, 11.016], [-4.598, -1.593, 11.016], [-8.184, -1.051, 11.016], [-5.119, 2.135, 11.016], [-2.054, 5.32, 11.016], [-7.663, -1.593, 8.6], [-4.598, 1.593, 8.6], [-1.533, 4.778, 8.6], [-5.119, -1.051, 8.6], [-2.054, 2.135, 8.6], [-8.184, 2.135, 8.6], [-9.195, 0.0, 7.0], [-6.13, 3.185, 7.0], [-3.065, 0.0, 7.0], [-6.652, 0.542, 7.0], [-3.587, 3.727, 7.0], [-0.522, 0.542, 7.0]]}, "structure_after_dft": {"cell_A": [[-0.0, 6.371, 0.0], [-9.195, -3.185, 0.0], [0.0, 0.0, 32.482]], "symbols": ["Zr", "S", "S", "Zr", "S", "S", "Zr", "S", "S", "Zr", "S", "S", "Zr", "S", "S", "Ga", "Ga", "Ga", "Ga", "Ga", "Ga", "Ga", "Ga", "Ga", "Ga", "Ga", "Ga", "Ga", "Ga", "Ga", "Ga", "Ga", "Ga", "Ga", "Ga", "Ga", "Ga", "Ga", "Ga", "Ga", "Ga", "Ga", "Ga", "Ga", "Ga", "Ga", "Ga", "Ga", "Ga", "Ga", "Ga", "Ga", "Ga", "Ga", "Ga", "Ga", "Ga", "Ga", "Ga", "Ga", "Ga", "Ga", "Ga"], "positions_A": [[-13.799, 2.346, 23.993], [-13.828, 4.514, 25.38], [-11.991, 3.448, 22.441], [-10.123, 2.372, 24.024], [-10.128, 4.504, 25.415], [-8.344, 3.463, 22.45], [-11.974, 5.552, 24.006], [-11.961, 7.678, 25.424], [-10.074, 6.638, 22.479], [-6.415, 2.397, 23.893], [-6.44, 4.472, 25.406], [-4.534, 3.48, 22.415], [-8.262, 5.547, 24.009], [-8.252, 7.712, 25.374], [-6.445, 6.591, 22.434], [-3.215, 3.162, 20.19], [0.056, -0.053, 20.068], [-6.105, -0.114, 20.082], [-0.647, 3.732, 20.081], [-6.598, 3.7, 20.113], [-3.565, 0.548, 20.127], [-4.572, -1.658, 18.658], [-1.549, 1.569, 18.735], [-7.64, 1.512, 18.734], [-2.102, 5.345, 18.708], [-8.225, -1.064, 18.734], [-5.151, 2.116, 18.692], [-1.533, 4.778, 16.338], [-7.663, -1.593, 16.338], [-4.598, 1.593, 16.338], [-8.184, 2.135, 16.338], [-5.119, -1.051, 16.338], [-2.054, 2.135, 16.338], [-3.065, 0.0, 14.896], [0.0, 3.185, 14.896], [-6.13, 3.185, 14.896], [-0.522, 0.542, 14.896], [-6.652, 0.542, 14.896], [-3.587, 3.727, 14.896], [-9.195, -3.185, 12.516], [-6.13, 0.0, 12.516], [-3.065, 3.185, 12.516], [-6.652, 3.727, 12.516], [-3.587, 0.542, 12.516], [-0.522, 3.727, 12.516], [-1.533, 1.593, 11.042], [-7.663, 1.593, 11.042], [-4.598, -1.593, 11.042], [-8.184, -1.051, 11.042], [-5.119, 2.135, 11.042], [-2.054, 5.32, 11.042], [-7.663, -1.593, 8.636], [-4.598, 1.593, 8.636], [-1.533, 4.778, 8.636], [-5.119, -1.051, 8.636], [-2.054, 2.135, 8.636], [-8.184, 2.135, 8.636], [-9.195, 0.0, 7.035], [-6.13, 3.185, 7.035], [-3.065, 0.0, 7.035], [-6.652, 0.542, 7.035], [-3.587, 3.727, 7.035], [-0.522, 0.542, 7.035]]}}], "notes_on_the_results": {"known_limit": "For monolayer ZrS₂ on Ga(010), the barriers depend on where in the sheet its HSE06 edges are lined up. If r²SCAN+rVV10's potential is read at the face that is away from the contact, in place of the innermost atoms, the electron barrier is about 0.27 eV lower, and the hole barrier as much higher, which is 13% of the sheet's gap. Which reading is the better is untested here, so that is an uncertainty, and not a correction. Both come from the same runs of our DFT code, and differ because the contact doesn't shift the potential evenly through the sheet.", "notes": ["some of the sheet's atoms lie about a bond's length from the contact's, so mixed states may lie in its gap"]}, "run_times": ["starting structure from the learned potential PET-MAD, 2 runs (51 to 63 atoms): 36 to 47 s each on 16 vCPUs (AMD EPYC).", "r²SCAN+rVV10 relaxation in our DFT code, 2 runs (51 to 63 atoms): 171 to 199 s each on 16 vCPUs (AMD EPYC).", "r²SCAN+rVV10 single point in our DFT code, 2 runs (51 to 63 atoms): 92 to 246 s each on 16 vCPUs (AMD EPYC).", "r²SCAN+rVV10 single points on the whole and its two parts in our DFT code, 2 runs (51 to 63 atoms): 187 to 236 s each on 16 vCPUs (AMD EPYC)."]}